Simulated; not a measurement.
{"formula": "Ba2ZnF6", "space_group": "I4/mmm", "property": "point defect", "of": {"defect": "S on F's site", "site": ["F", "4c", 0, 0.5, 0]}, "method": {"name": "HSE06 supercell at one k-point, with the atoms held where r²SCAN left them after a search in PBEsol, and corrected for its size", "program": "VASP 6.6.1, with our DFT code for the band gap and the permittivities, and pydefect 0.10.1 for the correction", "known_error": "Only two deep acceptors' levels were checked, which were 0.06 and 0.13 eV deeper than measured."}, "notes": ["The remaining notes are on the crystal's structure and ground state.", "The gap of a halide in r²SCAN is typically 25 to 35% too narrow, by our tests."], "caution": "Some of these results are doubtful; see the notes after them.", "structure": {"cell": {"a": 4.122, "c": 15.965}, "sites": [["Ba", "4e", 0, 0, 0.3496], ["Zn", "2a", 0, 0, 0], ["F", "4c", 0, 0.5, 0], ["F", "4d", 0, 0.5, 0.25], ["F", "4e", 0, 0, 0.1212]], "relaxed_in": "r²SCAN", "starting_structure": "a calculated one from the Materials Project"}, "values": {"stable_charges": null, "transition_levels": null}, "ground_state": {"method": "r²SCAN", "program": "our DFT code", "energy_above_hull_meV_per_atom": 4, "magnetic_order": "none"}, "notes_on_the_results": {"notes": ["Charges from +3 to −1 were calculated, in a supercell of 81 atoms whose images lie 11.8 Å apart. There, at one mean-value k-point, away from Γ, VASP relaxed 16 defect structures with PBEsol, and then, with r²SCAN, the best at each charge that the defect held. A relaxation stops, often at its first step in the second functional, once it is predicted to gain under 4 meV more in the first or 8 meV in the second, and that gain is counted. One that runs out of steps may have up to 50 meV left. The size correction (after Kumagai and Oba) uses a static permittivity of 14.6 to 15.9 by axis. Of three sites it is on the one that is lowest at a charge of −1, by 0.58 and 3.06 eV in PBEsol. Its other charges were started only there, and on another site its levels may differ.", "VASP then ran HSE06 on five of the defect's structures and on the perfect cell, with the atoms held. Those are the states that were stable in r²SCAN or might become so, and the hybrid hasn't tested any other charge. The valence-band top is the perfect cell's highest level, moved by r²SCAN's step from its k-point to the true top, and the gap of 7.3 eV is HSE06's by our DFT code.", "Its levels in HSE06 aren't settled, since not every run finished soundly.", "Counting from the valence-band top, the study from r²SCAN's energies, in the same gap, has (+3/+2) at 0.85 eV; (+2/+1) at 0.97 eV; (+1/0) at 2.12 eV; (0/−1) at 2.55 eV. Not all of that study's levels are settled.", "These further numbers aren't settled. By HSE06's own states, at +2, +1, 0 and −1, (+2/+1) lies 0.94 eV above the valence-band top, (+1/0) lies 2.38 eV above the valence-band top and (0/−1) lies 2.46 eV above the valence-band top.", "Another form of this crystal is 5 meV per atom lower, so this one may be unstable to a distortion that this supercell can't hold."]}, "run_times": {"this_property": ["Our DFT code, r²SCAN single point (9 atoms, 64 k-points): 5 s on 4 vCPUs (AMD EPYC).", "Our DFT code, HSE06 single point with band energies (9 atoms, 75 k-points, bands at 1 k-point): 26 s on 16 vCPUs (AMD EPYC).", "Our DFT code, r²SCAN single point with band energies (9 atoms, 147 k-points, bands at 4 k-points): 6 s on 4 vCPUs (AMD EPYC).", "Our DFT code, r²SCAN DFPT Γ-point phonons, permittivity and Born charges with their ground state (9 atoms, 64 k-points, further k-points of its own for the field's response): 30 s on 4 vCPUs (AMD EPYC).", "pydefect, finite-size charge corrections, 20 runs: 2 to 4 s each on 4 vCPUs, summing to 56 s.", "Its runs, timed or not, include those on the perfect crystal, and the semilocal search for the defect's structures."]}}